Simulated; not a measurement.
{"formula": "MnCu5Au4", "space_group": "C2/m", "property": "Bader charges", "method": {"name": "r²SCAN, with Bader's analysis of the density", "program": "our DFT code", "known_error": "In our tests on over 100 crystals, our DFT code's and VASP's mean charges of an element differed by 0.01 e in the median, and by about 0.3 e at most, in perchlorates, where our DFT code's match a calculation with all the electrons."}, "notes": ["Sites are numbered by element in the order of the structure's list, and are given only where an element's atoms differ by 0.05 e or more.", "A Bader charge is not an oxidation state: in a salt it's usually smaller, and in an alloy it also counts how the atoms share the space.", "Our own script averages the atoms' charges, and gives any maximum of the density on a bond between two like atoms of a non-metal or metalloid to those atoms.", "Electrons between the atoms, as in an electride, count as an atom's unless the density has a maximum there.", "The values leave out spin–orbit coupling.", "The remaining notes are on the crystal's structure and ground state.", "r²SCAN can give a metal moments that are too large, or that the real one lacks, and can choose the wrong order."], "values": {"mean_charges_e": {"Mn": 0.95, "Cu": 0.23, "Au": -0.52}, "charges_of_unlike_sites_e": {"Cu1": 0.12, "Cu2": 0.3, "Cu3": 0.21, "Au1": -0.44, "Au2": -0.6}, "mean_basin_volumes_Å3": {"Mn": 10.8, "Cu": 11.6, "Au": 18.6}}, "structure": {"cell": {"a": 13.995, "b": 3.92, "c": 5.412, "beta": 105.06}, "sites": [["Mn", "2a", 0, 0, 0], ["Cu", "2c", 0, 0, 0.5], ["Cu", "4i", 0.1968, 0, 0.6068], ["Cu", "4i", 0.4013, 0, 0.1971], ["Au", "4i", 0.2006, 0, 0.1076], ["Au", "4i", 0.4033, 0, 0.6809]], "relaxed_in": "r²SCAN", "starting_structure": "a calculated one from the Alexandria database"}, "ground_state": {"method": "r²SCAN", "program": "our DFT code", "energy_above_hull_meV_per_atom": 38, "magnetic_order": "antiferromagnetic"}, "run_times": {"this_property": ["Our DFT code, r²SCAN single point with Bader charges (20 atoms, 400 k-points, spin-polarised): 94 s on 16 vCPUs (AMD EPYC)."]}}